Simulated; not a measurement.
{"formula": "YTe3", "space_group": "Cmcm", "property": "sound speeds, the Debye temperature, and rough estimates of the thermal conductivity", "method": {"name": "Christoffel's equation for sound, starting from the crystal as relaxed in r²SCAN", "program": "VASP 6.6.1", "run_in": "r²SCAN", "by_quantity": ["Debye temperature, longitudinal speed of sound, transverse speed of sound: r²SCAN, from the elastic constants"], "in_general": "The elastic constants, from strained cells in the ground state's own method, give the speeds and the Debye temperature. Cahill's model gives the conductivity of a glass, and Slack's formula a rough one for the crystal, with no scattering calculated and the anharmonicity guessed from Poisson's ratio. In our test on 51 measured crystals, with r²SCAN's elastic constants, Slack's was typically off by a factor of 2.6, either way. The ground state's own program gives the stresses. Our own scripts fit the elastic constants to them, and apply the published formulas.", "caveats": ["r²SCAN has no long-range dispersion forces, so any speed that rests on contacts between neutral layers, chains or molecules is unsure."]}, "notes": ["r²SCAN has no long-range dispersion forces, so any speed that rests on contacts between neutral layers, chains or molecules is unsure."], "caution": "Some of these results are doubtful; see the notes after them.", "structure": {"cell": {"a": 4.331, "b": 26.308, "c": 4.334}, "sites": [["Y", "4c", 0, 0.1716, 0.25], ["Te", "4c", 0, 0.2933, 0.25], ["Te", "4c", 0, 0.5752, 0.25], ["Te", "4c", 0, 0.9248, 0.25]], "relaxed_in": "r²SCAN", "starting_structure": "a calculated one from the Materials Project"}, "values": {"longitudinal_sound_speed_of_a_polycrystal_in_km/s": 3.14, "shear_sound_speed_of_a_polycrystal_in_km/s": 1.75, "Debye_mean_of_the_sound_speeds_in_km/s": 1.79, "highest_sound_speed_in_any_direction_in_km/s": 4.55, "lowest_sound_speed_in_any_direction_in_km/s": 1.22, "acoustic_impedance_of_a_polycrystal_in_MRayl": 19.9, "Debye_temperature_from_the_elastic_constants_in_K": 170, "least_lattice_thermal_conductivity_at_300_K_by_Cahill's_model_in_W/(m_K)": 0.37, "lattice_thermal_conductivity_at_300_K_by_Slack's_formula_in_W/(m_K)": null}, "notes_on_the_results": {"notes": ["Sound, from the elastic constants by VASP's r²SCAN: in a polycrystal 3.14 km/s lengthwise and 1.75 in shear, from a bulk modulus of 36.6 GPa, a shear modulus of 19.4 GPa and a density of 6.34 g/cm³. Its acoustic impedance is 19.9 MRayl.", "The three waves' speeds in km/s are 3.98, 2.75 and 1.22 along a; 2.42, 1.22 and 1.22 along b. Over all directions they range from 1.22 to 4.55.", "Debye temperature: 170 K, from a mean speed of 1.79 km/s, which is over the single crystal's directions and weights the slowest waves most.", "Cahill's model gives 0.37 W/(m K) at 300 K for the conductivity that its lattice would have as a glass, which is roughly the least that it could have.", "In r²SCAN it is a metal, whose electrons carry and scatter heat, so Slack's estimate is left out.", "A strain moves atoms by up to 0.10 Å, so a constant may depend on the strain's size."]}, "run_times": {"this_calculation": ["The learned potential PET-OMat, finite-difference Hessian to precondition DFT's relaxation, 7 runs (8 atoms): 9 to 13 s each on 4 vCPUs, summing to 78 s.", "VASP, r²SCAN relaxation in a fixed cell for the elastic constants, 7 runs (8 atoms, 16×16×16 k-mesh, 3 steps): 58 min to 2.4 h each on 32 vCPUs, summing to 9.5 h.", "VASP, r²SCAN single point for the elastic constants (8 atoms, 16×16×16 k-mesh): 18 min on 16 vCPUs (AMD EPYC).", "Together these used 309 vCPU-hours."]}}